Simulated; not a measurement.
{"formula": "SrAu(SeO3)2", "space_group": "C2/c", "property": "Bader charges", "method": {"name": "r²SCAN, with Bader's analysis of the density", "program": "our DFT code", "known_error": "In our tests on over 100 crystals, our DFT code's and VASP's mean charges of an element differed by 0.01 e in the median, and by about 0.3 e at most, in perchlorates, where our DFT code's match a calculation with all the electrons."}, "notes": ["Sites are numbered by element in the order of the structure's list, and are given only where an element's atoms differ by 0.05 e or more.", "A Bader charge is not an oxidation state: in a salt it's usually smaller, and in an alloy it also counts how the atoms share the space.", "Our own script averages the atoms' charges, and gives any maximum of the density on a bond between two like atoms of a non-metal or metalloid to those atoms.", "The values leave out spin–orbit coupling.", "The remaining notes are on the crystal's structure and ground state.", "r²SCAN can choose the wrong magnetic order, or give one to a crystal that really has none."], "caution": "The crystal's structure or ground state is in some doubt; see the notes after the results.", "structure": {"cell": {"a": 7.992, "b": 5.337, "c": 15.568, "beta": 92.09}, "sites": [["Sr", "4e", 0, 0.0622, 0.25], ["Au", "4a", 0, 0, 0], ["Se", "8f", 0.1328, 0.4995, 0.1033], ["O", "8f", 0.0304, 0.2178, 0.6146], ["O", "8f", 0.0376, 0.2981, 0.4071], ["O", "8f", 0.1941, 0.4411, 0.2049]], "relaxed_in": "r²SCAN", "starting_structure": "a calculated one from the Open Quantum Materials Database"}, "values": {"mean_charges_e": {"Sr": 1.71, "Au": 0.89, "Se": 2.03, "O": -1.11}, "charges_of_unlike_sites_e": {"O1": -1.08, "O2": -1.07, "O3": -1.17}, "mean_basin_volumes_Å3": {"Sr": 17.5, "Au": 21.8, "Se": 15.3, "O": 16.0}}, "ground_state": {"method": "r²SCAN", "program": "our DFT code", "energy_above_hull_meV_per_atom": 89, "magnetic_order": "antiferromagnetic"}, "notes_on_the_results": {"notes": ["The remaining notes are on the crystal's structure and ground state.", "Without a U, the gap in r²SCAN of a compound with moments on an open d shell can be several times too narrow."]}, "run_times": {"this_property": ["Our DFT code, r²SCAN single point with Bader charges (40 atoms, 64 k-points, spin-polarised): 66 s on 16 vCPUs (AMD EPYC)."]}}